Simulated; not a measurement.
{"formula": "MgGeF4", "space_group": "C2", "property": "phonon spectrum", "method": {"name": "harmonic phonons by finite displacements in r²SCAN+rVV10", "program": "The DFT code for the forces and phonopy 4.13 for the dynamical matrices, with our own scripts for the force constants, their interpolation and the sums", "known_error": "In our tests of r²SCAN on insulators without moments, the highest optical frequency at Γ, without any longitudinal shift, was typically 1.3% from the measured one (91 crystals) and the entropy at 298 K 1.2% (62), with nine in ten within about 6 and 4%, but one soft polar mode was 30% too low. Those tests had phonopy's usual interpolation, and not this one, which hasn't been tested against measurement. It's least sure for the softest sound waves, which it can make too stiff or too soft, and so for the displacements, above all in layers, chains or molecules."}, "notes": ["The force constants are from frozen waves at 6 distinct wavevectors, on a superlattice that is at least 9 Å across. One further wave was calculated apart, and the interpolation doesn't use it.", "The LO–TO splitting is from Born charges and ε∞ found by perturbation theory with r²SCAN.", "The optical frequencies at Γ are without the shift of the longitudinal modes.", "The sums over the modes are given whether or not the crystal survives to each temperature, and leave out anharmonicity and thermal expansion.", "An instability between the calculated wavevectors could be missed, as could a weak one to a uniform strain.", "The Debye temperature is that of a Debye spectrum with the same mean frequency, and can lie far from the usual one, which rests on the sound waves.", "Wavevectors q are in the reciprocal axes of the conventional cell.", "The remaining notes are on the crystal's structure and ground state.", "The gap of a halide in r²SCAN+rVV10 is typically 25 to 35% too narrow, by our tests."], "caution": "Some of these results are doubtful; see the notes after them.", "values": {"has_imaginary_modes": false, "highest_frequency_cm-1": 634, "optical_frequencies_at_gamma_cm-1": [61, 91, 93, 115, 119, 127, 152, 155, 172, 191, 202, 226, 227, 246, 247, 255, 272, 276, 288, 308, 354, 368, 378, 390, 432, 435, 458, 463, 471, 525, 536, 563, 566], "highest_longitudinal_frequency_at_gamma_cm-1": 634, "frequencies_at_zone_boundary_cm-1": {"q = (1, 0, 0)": [26, 36, 45, 65, 82, 89, 115, 120, 124, 153, 162, 162, 193, 211, 226, 228, 245, 250, 263, 279, 285, 291, 308, 345, 373, 390, 409, 433, 449, 450, 461, 498, 558, 562, 568, 582], "q = (1/2, 1/2, 0)": [49, 59, 66, 75, 97, 101, 122, 130, 134, 145, 176, 183, 200, 205, 216, 224, 250, 262, 266, 275, 281, 293, 318, 358, 367, 376, 388, 400, 433, 450, 483, 502, 530, 551, 563, 604], "q = (0, 0, 1/2)": [55, 61, 66, 75, 88, 106, 109, 120, 131, 141, 156, 167, 192, 201, 214, 224, 248, 255, 261, 282, 291, 295, 342, 358, 365, 381, 392, 418, 440, 445, 459, 471, 509, 569, 586, 592], "q = (1/2, 1/2, 1/2)": [56, 58, 77, 81, 90, 108, 131, 132, 134, 148, 156, 169, 180, 200, 215, 226, 237, 250, 261, 271, 280, 293, 312, 350, 361, 375, 425, 431, 458, 471, 474, 484, 525, 537, 565, 575], "q = (1, 0, 1/2)": [58, 67, 74, 76, 81, 97, 111, 127, 128, 138, 146, 156, 198, 205, 213, 236, 238, 254, 256, 282, 293, 297, 346, 361, 368, 383, 394, 416, 439, 441, 454, 474, 516, 541, 585, 618]}, "dispersion_cm-1": {"(ζ, 0, 0)": {"ζ = 0": [0, 0, 0, 63, 92, 93, 118, 119, 127, 152, 155, 175, 191, 202, 227, 230, 246, 248, 255, 272, 288, 289, 316, 357, 378, 390, 407, 432, 435, 458, 464, 510, 536, 562, 566, 592], "ζ = 1/2*": [15, 27, 45, 54, 85, 96, 113, 122, 125, 155, 156, 168, 193, 206, 228, 228, 245, 249, 260, 275, 287, 290, 312, 351, 376, 390, 408, 432, 440, 457, 462, 503, 547, 562, 567, 588], "ζ = 1": [26, 36, 45, 65, 82, 89, 115, 120, 124, 153, 162, 162, 193, 211, 226, 228, 245, 250, 263, 279, 285, 291, 308, 345, 373, 390, 409, 433, 449, 450, 461, 498, 558, 562, 568, 582]}, "(0, ζ, 0)": {"ζ = 0": [0, 0, 0, 61, 91, 94, 115, 119, 134, 152, 155, 172, 191, 202, 226, 245, 246, 247, 258, 273, 276, 288, 308, 354, 368, 380, 390, 432, 455, 463, 471, 510, 525, 543, 563, 603], "ζ = 1/2*": [43, 61, 68, 72, 99, 101, 120, 132, 134, 144, 177, 183, 203, 204, 215, 224, 249, 264, 265, 277, 279, 295, 317, 353, 372, 375, 388, 401, 433, 449, 487, 497, 530, 552, 561, 604], "ζ = 1": [26, 36, 45, 65, 82, 89, 115, 120, 124, 153, 162, 162, 193, 211, 226, 228, 245, 250, 263, 279, 285, 291, 308, 345, 373, 390, 409, 433, 449, 450, 461, 498, 558, 562, 568, 582]}, "(0, 0, ζ)": {"ζ = 0": [0, 0, 0, 65, 93, 97, 117, 119, 127, 152, 155, 178, 191, 204, 227, 228, 246, 255, 263, 272, 279, 288, 319, 365, 378, 383, 412, 432, 435, 458, 464, 473, 536, 545, 566, 610], "ζ = 1/4*": [37, 49, 65, 71, 79, 95, 114, 116, 128, 136, 165, 182, 190, 200, 220, 230, 240, 251, 265, 282, 284, 293, 326, 360, 366, 385, 410, 429, 437, 450, 460, 469, 519, 562, 573, 604], "ζ = 1/2": [55, 61, 66, 75, 88, 106, 109, 120, 131, 141, 156, 167, 192, 201, 214, 224, 248, 255, 261, 282, 291, 295, 342, 358, 365, 381, 392, 418, 440, 445, 459, 471, 509, 569, 586, 592]}}, "density_of_states": {"bin_width_cm-1": 40, "percent_of_modes": [1, 9, 8, 11, 6, 9, 10, 8, 4, 7, 5, 8, 3, 4, 5, 1]}, "mean_frequency_cm-1": 280, "mean_frequency_by_element_cm-1": {"Mg": 344, "Ge": 172, "F": 291}, "debye_temperature_of_the_mean_frequency_K": 537, "widest_gap_cm-1": 6, "branch_groups": [{"branches": 22, "range_cm-1": [0, 302], "kinetic_energy_percent": {"F": 67, "Ge": 22, "Mg": 10}}, {"branches": 14, "range_cm-1": [308, 634], "kinetic_energy_percent": {"F": 66, "Mg": 27}}], "zero_point_energy_meV_per_atom": 52.1, "vibrational_free_energy_meV_per_atom": {"50 K": 52, "100 K": 49, "200 K": 36, "298 K": 15, "600 K": -90, "1000 K": -287}, "vibrational_entropy_J_per_K_mol_atoms": {"50 K": 2.5, "100 K": 7.5, "200 K": 17.2, "298 K": 24.9, "600 K": 40.7, "1000 K": 53.0}, "isochoric_heat_capacity_J_per_K_mol_atoms": {"50 K": 4.6, "100 K": 10.3, "200 K": 17.6, "298 K": 20.9, "600 K": 23.8, "1000 K": 24.5}, "isochoric_specific_heat_at_298_K_J_per_g_K": 0.724, "mean_on_site_force_constant_N_per_m": {"Mg": 201, "Ge": 221, "F": 121}, "rms_displacement_along_one_axis_at_298_K_Å": {"Mg": 0.109, "Ge": 0.128, "F": 0.134}, "rms_displacement_along_one_axis_at_0_K_Å": {"Mg": 0.054, "Ge": 0.049, "F": 0.067}, "rms_displacement_by_axis_at_298_K_Å": {"Mg": {"a": 0.12, "b": 0.102, "c": 0.104}, "Ge": {"a": 0.109, "b": 0.145, "c": 0.12}, "F": {"a": 0.138, "b": 0.134, "c": 0.133}}}, "structure": {"cell": {"a": 13.432, "b": 5.554, "c": 4.689, "beta": 110.22}, "sites": [["Mg", "2a", 0, 0, 0], ["Mg", "2b", 0, 0.4521, 0.5], ["Ge", "4c", 0.1938, 0.8059, 0.6624], ["F", "4c", 0.0592, 0.7438, 0.3224], ["F", "4c", 0.063, 0.2302, 0.3086], ["F", "4c", 0.1321, 0.9841, 0.8923], ["F", "4c", 0.1454, 0.5323, 0.8095]], "relaxed_in": "r²SCAN+rVV10", "starting_structure": "a calculated one from the Alexandria database"}, "ground_state": {"method": "r²SCAN+rVV10", "program": "dft", "energy_above_hull_meV_per_atom": 92, "magnetic_order": "none"}, "notes_on_the_results": {"notes": ["For the interpolation, each force constant, apart from the dipoles' part, which is summed by Ewald's method, is shared among its pair's periodic images, with weights that fall as the seventh power of their distance, and the shares are then adjusted to meet Born and Huang's conditions of rotational invariance and zero stress. That leaves the modes at the superlattice's own wavevectors as they were calculated.", "Calculated apart, the lowest mode is 21 cm⁻¹ at q = (0, 1/4, 0), where the interpolation gives 21.", "The zone's boundary is listed only where a wave doubles the cell. The softest mode there has 53% of its kinetic energy on F, 30% on Ge and 17% on Mg, and moves the atoms mostly along b.", "The displacements are rough, since they rest on long waves that slide layers, chains or molecules past one another.", "The dispersion's lines are in the reciprocal axes of the conventional cell, and run from Γ up to the wave that doubles the primitive cell. A point with * is interpolated, which is least sure for the lowest branches, and can make a real mode imaginary, or an imaginary one real. At ζ = 0 the longitudinal modes have their shift for that direction. On a superlattice under 10 Å across, a low mode with * can be off by half or more, as one was in our test of HfVGe.", "The remaining notes are on the crystal's structure and ground state.", "The crystal's relaxation began in space group P1 with 12 atoms in the primitive cell, and ended within 0.03 Å of the higher symmetry of space group C2."]}, "run_times": {"this_property": ["r²SCAN+rVV10 single point, 40 runs (12 atoms): from 12 s (64 k-points) to 16 s (72 k-points) on 4 vCPUs (AMD EPYC), summing to 10 min.", "r²SCAN+rVV10 single point, 146 runs: from 4 s (24 atoms, 36 k-points) to 32 s (96 atoms, 8 k-points) on 16 vCPUs (AMD EPYC), summing to 28 min.", "r²SCAN DFPT permittivity and Born charges with their ground state (12 atoms, 72 k-points, further k-points of its own for the field's response): 13 s on 16 vCPUs (AMD EPYC).", "phonopy, phonon spectrum and thermal properties from given force constants (12 atoms): 7 s on 4 vCPUs (AMD EPYC).", "phonopy, phonon spectrum and thermal properties from given force constants (12 atoms): 44 s on 1 vCPU (Intel Xeon).", "phonopy, phonon density of states from given force constants (12 atoms): 19 s on 1 vCPU (Intel Xeon).", "phonopy, phonon dispersion from given force constants (12 atoms): 1 s on 1 vCPU (Intel Xeon).", "Together these used 8.1 vCPU-hours."]}}